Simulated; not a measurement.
{"formula": "C6H18N16O6", "space_group": "P-1", "property": "effective masses", "method": {"name": "r²SCAN+rVV10 without spin–orbit coupling or phonons, as the bare bands' conductivity masses, averaged over each edge's carriers at 300 K", "program": "The DFT code and BoltzTraP2 26.3.1"}, "notes": ["A carrier's mass is the harmonic mean over directions.", "The distance to the next band is the least at one k-point, among the states within 0.1 eV of the edge.", "Values are capped at 50 mₑ. A heavier mass is only rough, and the interpolation's noise can make it far too light.", "Coordinates of k are in the reciprocal axes of the conventional cell.", "The remaining notes are on the crystal's structure and ground state.", "In a crystal of molecules, the gap in r²SCAN+rVV10 was typically 35 to 45% narrower than by G₀W₀ in our tests."], "caution": "Some of these results are doubtful; see the notes after them.", "values": {"electron_mass_mₑ": 4.9, "electron_masses_by_direction_mₑ": {"at 16° from the normal to the bc plane": 2.0, "at 15° from b": 10, "at 3° from the normal to the ab plane": 40}, "electron_density_of_states_mass_mₑ": 5.2, "effective_density_of_conduction_states_at_300_K_per_cm3": 2.9e+20, "conduction_bottom_at": "zone-boundary point k = (0.5, 0, 0)", "distance_to_the_next_conduction_band_eV": 0.08, "hole_mass_mₑ": 6.7, "hole_masses_by_direction_mₑ": {"at 18° from a": 3.1, "at 10° from [1−10]": 8.1, "normal to the ab plane": "over 50"}, "hole_density_of_states_mass_mₑ": 7.7, "effective_density_of_valence_states_at_300_K_per_cm3": 5.4e+20, "valence_top_at": "zone-boundary point k = (0.5, 0.5, 1)", "distance_to_the_next_valence_band_eV": 0.19}, "structure": {"cell": {"a": 4.638, "b": 7.467, "c": 12.629, "alpha": 64.39, "beta": 80.09, "gamma": 84.37}, "sites": [["C", "2i", 0.0884, 0.4766, 0.4543], ["C", "2i", 0.3901, 0.9543, 0.2347], ["C", "2i", 0.4044, 0.3685, 0.36], ["H", "2i", 0.0686, 0.1448, 0.155], ["H", "2i", 0.06, 0.1482, 0.9085], ["H", "2i", 0.1119, 1.015, 0.36], ["H", "2i", 0.2628, 0.2437, 0.7107], ["H", "2i", 0.2282, 0.554, 0.1158], ["H", "2i", 0.2556, 0.5243, 0.0001], ["H", "2i", 0.3354, 0.0753, 0.0619], ["H", "2i", 0.3157, 0.3081, 0.8718], ["H", "2i", 0.4072, 0.8528, 0.4109], ["O", "2i", 0.2178, 0.8557, 0.5919], ["O", "2i", 0.217, 0.6237, 0.0307], ["O", "2i", 0.2702, 0.6943, 0.7782], ["N", "2i", 0.0316, 0.5599, 0.341], ["N", "2i", 0.2381, 0.4903, 0.2797], ["N", "2i", 0.2433, 0.0586, 0.1446], ["N", "2i", 0.2803, 0.1656, 0.8873], ["N", "2i", 0.3227, 0.3522, 0.4706], ["N", "2i", 0.3466, 0.733, 0.6723], ["N", "2i", 0.3018, 0.9466, 0.3423], ["N", "2i", 0.3652, 0.1465, 0.7807]], "relaxed_in": "r²SCAN+rVV10", "starting_structure": "a calculated one from the Materials Cloud three-dimensional crystals database, as copied in the data set Massive Atomic Diversity"}, "ground_state": {"method": "r²SCAN+rVV10", "program": "dft", "energy_above_hull_meV_per_atom": 284, "magnetic_order": "none"}, "notes_on_the_results": {"notes": ["Holes, whose edge lies at the zone-boundary point k = (0.5, 0.5, 1): 3.09 mₑ at 18° from a, 8.06 at 10° from [1−10] and 270 normal to the ab plane, with a harmonic mean of 6.65. Their density-of-states mass, with all bands and valleys, is 7.74 mₑ. At the edge's own wavevector, the next band lies 0.27 eV lower. Among the states within 0.1 eV of the edge, that vertical distance falls to about 0.19 eV.", "HSE06 puts the valence top at zone-boundary point k = (0.5, 0.5, 0.5), so the holes' masses may differ from these.", "The remaining notes are on the crystal's structure and ground state.", "The crystal's relaxation moved far from the starting structure."], "on_the_method": {"known_error": "We have no test on crystals of molecules or on bands as narrow as its electrons' and holes', whose masses depend strongly on the functional, and whose real carriers often hop as small polarons."}}, "run_times": {"this_property": ["r²SCAN+rVV10 single point with band energies, 6 runs (46 atoms, 30 k-points): from 5 s (bands at 20 k-points) to 44 s (bands at 320 k-points) on 16 vCPUs, summing to 2.1 min.", "BoltzTraP2, band interpolation and Boltzmann transport (46 atoms, 5 bands, 351 irreducible k-points): 7 s on 4 vCPUs (AMD EPYC).", "Together these used 35 vCPU-minutes."]}}